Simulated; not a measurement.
{"formula": "CsPaF6", "space_group": "R-3", "property": "lattice thermal conductivity", "of": {"temperature_K": 600}, "method": {"name": "the phonons' Boltzmann equation with three-phonon, four-phonon and isotope scattering, and wave-like tunnelling between branches, on forces from r²SCAN", "program": "The DFT code, phono3py 4.13 and FourPhonon 1.3, with our own scripts for the force constants", "known_error": "In our tests near 300 K, some in PBEsol, crystals that were too anharmonic for this method or had imaginary modes came out at 0.3 to 4 times the measured value."}, "notes": ["The crystal is taken as perfectly ordered, and any mixing of its elements on one kind of site, as in a solid solution, would usually lower the conductivity, and greatly if their masses differ widely.", "Pa is taken as one isotope, and the defects that radioactive decay leaves in a real crystal, which lower its conductivity, are left out.", "Wavevectors q are in the reciprocal axes of the conventional cell.", "The vibrations are calculated without spin–orbit coupling, which can shift them with such heavy atoms.", "The remaining notes are on the crystal's structure and ground state.", "Few compounds of Pa have been made, so a missing competing phase is likelier than usual.", "Where empty 5f levels set the gap, that in r²SCAN can be far narrower than a hybrid functional's, and we haven't tested it against measurement.", "With spin–orbit coupling a gap in r²SCAN is usually too narrow, so it needn't be nearer the real one than the gap without."], "caution": "Some of these results are doubtful; see the notes after them.", "values": {"conductivity_W_per_m_K": null}, "structure": {"cell": {"a": 8.014, "c": 8.331}, "sites": [["Cs", "3a", 0, 0, 0], ["Pa", "3b", 0, 0, 0.5], ["F", "18f", 0.0439, 0.2274, 0.653]], "relaxed_in": "r²SCAN", "starting_structure": "a guess, made by putting other elements into another crystal's structure, and relaxing or resizing it with learned potentials"}, "ground_state": {"method": "r²SCAN", "program": "dft", "energy_above_hull_meV_per_atom": 35, "magnetic_order": "none"}, "notes_on_the_results": {"notes": ["The conductivity isn't settled, since in displacements as large as thermal motion's at 600 K the cubic forces are 30.6% of the harmonic ones, and we trust force constants of the lattice at rest only up to 30%. The fitted force constants give no imaginary phonon.", "Its phonons' widths are on average 42.3% of their frequencies, counting none as over 100%, where we trust this perturbation theory only up to 8%. Without four-phonon scattering, whose calculated rates are unsure once they are so high, the mean width would be 15.0%. The solution itself came to 0.51 W/(m K), as a mean over directions. That and the figures below may be far off, and count as no values. In our tests, crystals that were too anharmonic mostly came out at 0.4 to 0.9 times their measured conductivities, but CuI at 4 times. The force constants were fitted to the forces in 170 randomly displaced supercells, with Born charges found by perturbation theory with r²SCAN.", "By direction, the solution came to 0.52 W/(m K) in the plane of a and b, and 0.50 along c.", "The heat capacity is 2.07 MJ/(m³ K). In displacements as large as classical thermal motion's, the cubic forces are 31% of the harmonic ones. The strongest bonds set that figure, which says little of a loosely held atom. Over all the modes, most of which carry little heat, the phonons' widths are on average 42.3% of their frequencies, and would be 15.0% without four-phonon scattering. Four-phonon collisions make 48% of the scattering of those that carry the heat.", "Half of the heat is carried by phonons below 27 cm⁻¹, and nine tenths below 486, in a spectrum that reaches 592 and whose widest gap runs from 208 to 439. Half is carried by free paths of over 0.92 nm, in modes that hold 2.6% of the heat capacity. Half is carried by phonons that are faster than 1.5 km/s, and half by those that live longer than 0.64 ps. These medians follow whichever modes still carry the heat, so more scattering can raise them.", "By frequency, in steps of 100 cm⁻¹ from zero, the shares of the heat are 79, 8, 0, 0, 5 and 8%. By branch, counted from the lowest at each wavevector, the first 6 carry 28, 26, 19, 2, 1 and 1%, and the other 18 together 22%.", "These are the 8 modes with the largest shares of the heat on this mesh of 1,701 wavevectors, each with its number of equivalent wavevectors, its frequency, speed and lifetime, and their joint share: branch 3 at q = (1/9, 0, 0), ×6, 14 cm⁻¹, 2.5 km/s, 4.6 ps, 3.6%; branch 2 at q = (1/9, 0, 1/7), ×6, 13 cm⁻¹, 2.4 km/s, 3.8 ps, 2.5%; branch 2 at q = (1/9, 0, 0), ×6, 8 cm⁻¹, 1.6 km/s, 7.9 ps, 2.5%; branch 3 at q = (1/9, 0, 1/7), ×6, 14 cm⁻¹, 2.3 km/s, 2.2 ps, 1.3%; branch 3 at q = (0, 1/9, 1/7), ×6, 16 cm⁻¹, 2.2 km/s, 2.3 ps, 1.2%; branch 1 at q = (0, 1/9, 1/7), ×6, 7 cm⁻¹, 1.4 km/s, 5.3 ps, 1.2%; branch 1 at q = (1/9, 0, 1/7), ×6, 11 cm⁻¹, 1.6 km/s, 3.4 ps, 1.0%; branch 3 at q = (1/9, 1/9, 0), ×6, 23 cm⁻¹, 2.4 km/s, 1.7 ps, 0.9%. The modes nearest Γ also stand for the longer waves that the mesh misses, so their shares, and those of the lowest frequencies, depend on the mesh. The four-phonon rates are sampled at random, so the lifetime and share of a mode that is scattered mostly that way can be far off.", "It would be 47% higher without four-phonon scattering, the same with one isotope of each element, and the same by relaxation times. Tunnelling between modes gives 74% of it, or 0.38 W/(m K), which is left out of the shares of the heat above. In grains of 100 nm, whose walls scatter every phonon, it is 0.51 W/(m K), or 100% as much. That includes 0.38 W/(m K) of tunnelling, which was calculated again with the walls' scattering added to the modes' widths. Of the heat in those grains, tunnelling aside, half is carried below 28 cm⁻¹ and nine tenths below 488, and the lowest three branches carry 73%. With tunnelling, the conductivity within such a grain is 0.51 W/(m K) along a, 0.51 along b and 0.49 along c. Tunnelling isn't calculated again for the mean values without four-phonon scattering and with one isotope of each element, but is held at 0.38 W/(m K).", "By the fitted force constants, the lowest optical mode at Γ is 63 cm⁻¹, moving the atoms mostly along c, with 72% of its kinetic energy on Cs, 15% on Pa and 13% on F; and the lowest mode of the waves that double the cell, at q = (0, 1/2, 1), is 17 cm⁻¹, moving the atoms mostly along c, with 49% of its kinetic energy on Pa, 31% on Cs and 20% on F. Under 40 cm⁻¹ the fit can be off by tens of cm⁻¹, and can hide a weak instability. A mode can be low because its atoms are heavy, so these shares needn't show which atom is held most loosely.", "At 600 K its phonons are strongly damped. Heat then also shifts their frequencies, which is left out, and can change the value by a third or more.", "A separate calculation of its harmonic spectrum, by frozen waves, found no imaginary mode at its own wavevectors.", "The remaining notes are on the crystal's structure and ground state.", "The crystal lies 35 meV per atom above another structure of this formula, one from our own calculations in space group Cmme."]}, "run_times": {"this_property": ["Drawing of randomly displaced supercells: 1 s on 4 vCPUs (Intel Xeon).", "r²SCAN single point, 160 runs: from 8 s (24 atoms, 6 k-points) to 30 s (32 atoms, 12 k-points) on 4 vCPUs, summing to 42 min.", "r²SCAN single point, 14 runs (40 atoms): from 8 s to 15 s (both of those: 9 k-points) on 16 vCPUs, summing to 2.3 min.", "r²SCAN DFPT permittivity and Born charges with their ground state (8 atoms, 81 k-points): 23 s on 16 vCPUs (Intel Xeon).", "phono3py and FourPhonon, phonon Boltzmann transport with three-phonon scattering and randomly sampled four-phonon processes, after a fit of force constants to given forces (8 atoms, 1,701 three-phonon q-points): 6.9 min on 16 vCPUs (AMD EPYC).", "Together these used 5.3 vCPU-hours."]}}